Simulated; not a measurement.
{"formula": "Cs3BaCd2Cl9", "space_group": "P-3m1", "property": "Bader charges", "method": {"name": "r²SCAN+rVV10, with Bader's analysis of the density", "program": "our DFT code", "known_error": "In our tests on over 100 crystals, our DFT code's and VASP's mean charges of an element differed by 0.01 e in the median, and by about 0.3 e at most, in perchlorates, where our DFT code's match a calculation with all the electrons."}, "notes": ["A Bader charge is not an oxidation state: in a salt it's usually smaller, and in an alloy it also counts how the atoms share the space.", "Our own script averages the atoms' charges, and gives any maximum of the density on a bond between two like atoms of a non-metal or metalloid to those atoms.", "The remaining notes are on the crystal's structure and ground state.", "The gap of a halide in r²SCAN+rVV10 is typically 25 to 35% too narrow, by our tests."], "values": {"mean_charges_e": {"Cs": 0.89, "Ba": 1.58, "Cd": 1.24, "Cl": -0.75}, "mean_basin_volumes_Å3": {"Cs": 40.4, "Ba": 25.8, "Cd": 15.4, "Cl": 33.6}}, "structure": {"cell": {"a": 7.595, "c": 9.692}, "sites": [["Cs", "1a", 0, 0, 0], ["Cs", "2d", "1/3", "2/3", 0.3031], ["Ba", "1b", 0, 0, 0.5], ["Cd", "2d", "1/3", "2/3", 0.848], ["Cl", "3e", 0.5, 0, 0], ["Cl", "6i", 0.174, 0.826, 0.6921]], "relaxed_in": "r²SCAN+rVV10", "starting_structure": "a calculated one from the Alexandria database"}, "ground_state": {"method": "r²SCAN+rVV10", "program": "our DFT code", "energy_above_hull_meV_per_atom": 46, "magnetic_order": "none"}, "run_times": {"this_property": ["Our DFT code, r²SCAN+rVV10 single point with Bader charges (15 atoms, 100 k-points): 46 s on 4 vCPUs (Intel Xeon)."]}}